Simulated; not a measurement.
{"formula": "SiAs2", "space_group": "Pnma", "property": "Bader charges", "method": {"name": "r²SCAN+rVV10, with Bader's analysis of the density", "program": "our DFT code", "known_error": "In our tests on over 100 crystals, our DFT code's and VASP's mean charges of an element differed by 0.01 e in the median, and by about 0.3 e at most, in perchlorates, where our DFT code's match a calculation with all the electrons."}, "notes": ["Sites are numbered by element in the order of the structure's list, and are given only where an element's atoms differ by 0.05 e or more.", "A Bader charge is not an oxidation state: in a salt it's usually smaller, and in an alloy it also counts how the atoms share the space.", "Our own script averages the atoms' charges, and gives any maximum of the density on a bond between two like atoms of a non-metal or metalloid to those atoms."], "caution": "The crystal's structure or ground state is in some doubt; see the notes after the results.", "structure": {"cell": {"a": 6.855, "b": 3.66, "c": 11.218}, "sites": [["Si", "4c", 0.1464, 0.25, 0.0572], ["As", "4c", 0.0243, 0.25, 0.855], ["As", "4c", 0.4915, 0.25, 0.0759]], "relaxed_in": "r²SCAN+rVV10", "starting_structure": "a calculated one from the Alexandria database"}, "values": {"mean_charges_e": {"Si": 1.04, "As": -0.52}, "charges_of_unlike_sites_e": {"As1": -0.79, "As2": -0.25}, "mean_basin_volumes_Å3": {"Si": 14.1, "As": 28.2}}, "ground_state": {"method": "r²SCAN+rVV10", "program": "our DFT code", "energy_above_hull_meV_per_atom": 87, "magnetic_order": "none"}, "notes_on_the_results": {"notes": ["The remaining notes are on the crystal's structure and ground state.", "The crystal lies 87 meV per atom above another structure of this formula, one from the Materials Project in space group Pbam.", "At its size, the gap in r²SCAN+rVV10 is typically 20 to 40% too narrow, by our tests, and can be under half the real one."]}, "run_times": {"this_property": ["Our DFT code, r²SCAN+rVV10 single point with Bader charges (12 atoms, 150 k-points): 48 s on 4 vCPUs (Intel Xeon)."]}}